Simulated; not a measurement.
{"formula": "LiBO2", "space_group": "I-42d", "property": "point defect", "of": {"defect": "Gd on Li's site"}, "method": {"name": "r²SCAN supercell at one k-point, searched from several starting structures in PBEsol, corrected for its size, and set against HSE06's band edges, with the 4f electrons of Gd held in the core, as many as Gd³⁺ has", "program": "VASP 6.6.1, with our DFT code for the band edges and the permittivity, and pydefect 0.10.1 for the correction", "known_error": "This sort of defect wasn't checked systematically, but donors' levels deeper than 0.1 eV were 0.4 eV from measured ones on average, and anion vacancies' 0.6 eV; any level at which the 4f shell of Gd gains or loses an electron is missing, and so is any charge that needs one; formation energies were 0.5 eV off for Schottky and Frenkel pairs, nearly all in halides, and a like calculation of neutral oxygen vacancies was 0.8 eV off."}, "notes": ["Charges from +2 to −4 were calculated, in a supercell of 128 atoms whose images lie 10.6 Å apart. There, at one mean-value k-point, away from Γ, VASP relaxed 28 defect structures with PBEsol, and then, with r²SCAN, the best at each charge that the defect held. A relaxation stops, often at its first step in the second functional, once it is predicted to gain under 4 meV more in the first or 8 meV in the second, and that gain is counted. One that runs out of steps may have up to 50 meV left. The size correction (after Kumagai and Oba) uses a static permittivity of 6.5 to 9.9 by axis.", "The remaining notes are on the crystal's structure and ground state.", "The measured crystal that matches it was made under high pressure, and may be only metastable at normal pressure.", "The gap in r²SCAN is typically 20 to 30% too narrow, by our tests."], "caution": "Some of these results are doubtful; see the notes after them.", "structure": {"cell": {"a": 4.177, "c": 6.535}, "sites": [["Li", "4a", 0, 0, 0], ["B", "4b", 0, 0, 0.5], ["O", "8d", 0.3412, 0.25, 0.125]], "relaxed_in": "r²SCAN", "starting_structure": "a measured one from the Crystallography Open Database"}, "values": {"host_band_gap_eV": 9.21, "stable_charges": [2, 0, -1, -2, -3, -4], "transition_levels": [{"charges": "+2/0", "above_valence_band_eV": 6.36, "below_conduction_band_eV": 2.85}, {"charges": "0/-1", "above_valence_band_eV": 7.7, "below_conduction_band_eV": 1.52}, {"charges": "-1/-2", "above_valence_band_eV": 8.24, "below_conduction_band_eV": 0.97}, {"charges": "-2/-3", "above_valence_band_eV": 8.63, "below_conduction_band_eV": 0.59}, {"charges": "-3/-4", "above_valence_band_eV": 9.06, "below_conduction_band_eV": 0.15}], "formation_energy_with_fermi_level_at_valence_band_top_eV": {"+2": -4.75, "+1": 1.92, "0": 7.96, "-1": 15.66, "-2": 23.9, "-3": 32.52, "-4": 41.58}, "formation_energy_with_fermi_level_in_mid_gap_eV": 4.46, "growth_for_these_energies": {"favours_the_defect": "most", "chemical_potentials_from_elements_at_0_K_eV": {"Gd": -2.94, "Li": -1.13}, "in_equilibrium_with": ["solid B₆O from the Materials Project", "solid GdBO₃ from the Materials Project", "solid Li₃Gd(BO₃)₂ from the Materials Project"]}, "unpaired_electrons_outside_4f_shells": {"+2": 0, "0": 0, "-1": 1, "-2": 0, "-3": 1, "-4": 0}, "capture_of_a_carrier": {"charge_before": 0, "captures": "hole", "zero_phonon_line_eV": 6.04, "relaxation_energy_eV": 2.03, "mean_phonon_energy_meV": 86, "huang_rhys_factor": null, "classical_barrier_to_nonradiative_capture_eV": 1.99, "emission_peak_if_radiative_eV": 4.01, "emission_width_at_300_K_eV": 1.02}}, "ground_state": {"method": "r²SCAN", "program": "our DFT code", "energy_above_hull_meV_per_atom": 0, "magnetic_order": "none"}, "notes_on_the_results": {"notes": ["Aligned by the mean electrostatic potential, HSE06's valence-band top lies 0.90 eV below r²SCAN's, and its conduction-band bottom 0.20 eV above r²SCAN's, whose gap is 8.11 eV with the supercell's settings. Unless it is said below, a deep level stays put while those edges move, so its depth changes by that edge's shift.", "The level (+2/0) takes more than one electron at once (negative U), and there the charge +1 lies 0.32 eV higher.", "At a charge of +2, it has 4 O at 2.15 Å, where Li had 4 O at 1.95 Å. At a charge of 0, it has 5 O at 2.09 to 2.33 Å and 1 B at 2.42 Å, where Li had 4 O at 1.95 Å, and lies 0.5 Å off the site, and one O atom has moved 0.9 Å off its site. At a charge of −1, with one unpaired electron and 68% of the atoms' spin on one B and one Gd, it has 5 O at 2.07 to 2.40 Å and 1 B at 2.51 Å, where Li had 4 O at 1.95 Å and 1 B at 2.65 Å, and lies 0.6 Å off the site, and one B atom has moved 1.0 Å off its site. At a charge of −2, it has 6 O at 2.08 to 2.52 Å and 2 B at 2.36 to 2.42 Å, where Li had 4 O at 1.95 Å, and lies 0.6 Å off the site, and one O atom has moved 1.0 Å off its site. At a charge of −3, with one unpaired electron and 70% of the atoms' spin on one B and one Gd, it has 5 O at 2.07 to 2.47 Å and 1 B at 2.35 Å, where Li had 4 O at 1.95 Å, and lies 0.6 Å off the site, and 2 B atoms have moved 0.9 to 1.1 Å off their sites.", "At a charge of 0 the defect can capture a hole from the valence-band top, which frees 6.04 eV. The atoms then move, by 8.6 amu^½ Å in mass-weighted distance, and give 2.03 eV to phonons, so the emission peaks at 4.01 eV. Of that relaxation, 0.42 eV is the correction for the cell's size, mostly for the ions' polarisation beyond it. The motion and its forces are only those within the cell. By the forces that set off that motion, the phonons' mean energy is 86 meV, and so the Huang–Rhys factor is 24. That makes the band 0.98 eV wide at half its height in the cold, and 1.02 eV at 300 K. The two states' parabolas cross 2.0 eV up, which is the classical barrier to capture without light. Any error in HSE06's gap passes into these energies. This capture is at the level (+1/0), 6.04 eV above the valence-band top and 3.17 eV below the conduction-band bottom. That isn't among the levels above, since the state at a charge of +1 misses being stable by 0.32 eV where it comes nearest. In that state, with one unpaired electron and 86% of the atoms' spin on one Gd, it has 8 O at 2.22 to 2.68 Å, where Li had 8 O at 1.95 to 2.75 Å. Stiff modes rule the phonons' mean energy, and far softer ones the atoms' motion, so that Huang–Rhys factor can't be trusted. This isn't the light of a transition within Gd's own d or f shells, which wasn't calculated. The hole is taken from its band's edge, though by this method it first traps itself in this crystal, by 0.89 eV, which would lower the zero-phonon line by as much. In our tests in GaN, this method's emission peaks were 0.15 to 0.9 eV too low.", "The 4f electrons of Gd are held in the core, so any band edge, level or trapping that they would bring is left out. That near the conduction-band bottom, and at so high a charge, (−3/−4) may not lie in the gap at all, given the error of the correction for the cell's size.", "O₂ is taken as no richer than at 1000 K and 1 bar, and all else is at 0 K. With the Fermi level less than 2.38 eV above the valence-band top its energy is below zero, so it would form until it had pushed the Fermi level back.", "The size correction reaches 3.2 eV, so the energy at a charge of −3 and −4 is less sure. The level (−3/−4) lies inside r²SCAN's own conduction band, and would leave the gap if it moved with that edge to HSE06's. Its structure at a charge of −4 isn't described here, and may differ by bonds that are broken or made. Only the nearest neighbours are listed, so longer bonds may be left out. HSE06 often makes so wide a gap too narrow, by a few tenths of an eV or, in the widest, by over 2 eV, so levels may lie further from one edge or both than is given, and one just inside the true gap may be missed. The edges' error also passes into the formation energies of charged states, and of those with a shallow or localised carrier."]}, "run_times": {"this_property": ["Our DFT code, r²SCAN single point (8 atoms, 144 k-points): 5 s on 4 vCPUs (AMD EPYC).", "Our DFT code, HSE06 single point with band energies (8 atoms, 5×5×5 k-mesh, bands at 3 k-points): 12 s on 16 vCPUs (AMD EPYC).", "Our DFT code, r²SCAN single point with band energies (8 atoms, 7×7×7 k-mesh, bands at 4 k-points): 5 s on 4 vCPUs (AMD EPYC).", "Our DFT code, r²SCAN DFPT Γ-point phonons, permittivity and Born charges with their ground state (8 atoms, 144 k-points, further k-points of its own for the field's response): 16 s on 4 vCPUs (AMD EPYC).", "pydefect, finite-size charge corrections, 30 runs: 2 to 3 s each on 4 vCPUs (AMD EPYC), summing to 74 s.", "Its runs, timed or not, include those on the perfect crystal, and any on an element, but not those behind its hull of competing phases."]}}